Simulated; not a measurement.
{"formula": "NdMnPO", "space_group": "P4/nmm", "property": "electronic permittivity and Born charges", "method": {"name": "HSE06 perturbation theory, with the ions held, on the structure from r²SCAN, in its magnetic order", "program": "our DFT code", "known_error": "In our tests of HSE06 on 15 magnetic insulators, beside four in which it gave no value or didn't finish, the electronic permittivity was typically 6% from the measured one, and no crystal's mean error was much over 10%, except in two compounds of Eu, whose values were 20 and 51% too high, but no tested crystal had 4f in the core."}, "notes": ["The indices and the reflectance, at normal incidence, hold well below the gap and above the vibrations, and the polarisability is by Clausius and Mossotti's relation. A single permittivity is a mean over directions, and the single index and the reflectance follow from the mean electronic permittivity. The principal indices are listed lowest first, and the birefringence is their spread.", "Tensors have x along a and y in the plane of a and b, and a Born tensor is that of the atom at its site's listed position, with a row for each direction of the field.", "The structure's stability wasn't tested in HSE06.", "The remaining notes are on the crystal's structure and ground state.", "Nd is calculated as trivalent, with its 4f electrons held in the core, so their moment and levels are left out. Its PAW file is pslibrary's, regenerated with an added f projector that was set by agreement with VASP.", "r²SCAN can choose the wrong magnetic order, or give one to a crystal that really has none."], "caution": "Some of these results are doubtful; see the notes after them.", "structure": {"origin_choice": 2, "cell": {"a": 4.005, "c": 8.728}, "sites": [["Nd", "2c", 0.25, 0.25, 0.3634], ["Mn", "2a", 0.75, 0.25, 0], ["P", "2c", 0.25, 0.25, 0.8416], ["O", "2b", 0.75, 0.25, 0.5]], "relaxed_in": "r²SCAN", "starting_structure": "a calculated one from the Materials Project"}, "values": {"electronic_permittivity": 7.75, "refractive_index": 2.78, "principal_refractive_indices": [2.477, 2.925, 2.925], "birefringence": 0.448, "reflectance_below_the_gap": 0.222, "electronic_polarisability_Å3_per_formula_unit": 11.6, "electronic_permittivity_tensor": [[8.56, 0, 0], [0, 8.56, 0], [0, 0, 6.14]], "born_charges_e": [{"site": "Nd", "mean": 4.5, "tensor": [[4.43, 0, 0], [0, 4.43, 0], [0, 0, 4.63]]}, {"site": "Mn", "mean": 0.99, "tensor": [[1.36, 0, 0], [0, 1.36, 0], [0, 0, 0.26]]}, {"site": "P", "mean": -2.37, "tensor": [[-2.78, 0, 0], [0, -2.78, 0], [0, 0, -1.55]]}, {"site": "O", "mean": -3.12, "tensor": [[-3.01, 0, 0], [0, -3.01, 0], [0, 0, -3.33]]}]}, "ground_state": {"method": "r²SCAN", "program": "our DFT code", "energy_above_hull_meV_per_atom": 0, "magnetic_order_without_4f_moments": "antiferromagnetic"}, "notes_on_the_results": {"notes": ["Where the gap without exact exchange is narrow or closed, as it is here, HSE06's electronic permittivity can be far off.", "The remaining notes are on the crystal's structure and ground state.", "Without a U, the gap in r²SCAN of a compound with moments on an open d shell can be several times too narrow."]}, "run_times": {"this_property": ["Our DFT code, HSE06 single point (8 atoms, 64 k-points, spin-polarised): 2.4 min on 16 vCPUs (Intel Xeon).", "Our DFT code, HSE06 DFPT permittivity and Born charges with their ground state (8 atoms, 64 k-points, 240-point k-mesh for the field's response in a reduced basis, 1,296-point k-mesh for the sum of the electric susceptibility, 3×3×3 k-mesh for the exact exchange in that response, spin-polarised): 28 min on 32 vCPUs (Intel Xeon).", "Together these used 16 vCPU-hours."]}}